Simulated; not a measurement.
{"series": "NiAl(110) | about 7.5 N atoms per nm² | another conductor", "what_changes": "that conductor, and with it the match of the lattices", "about": "These values are gathered from the members' own records, and the series may have further members that aren't given here. A pair of members is compared in the methods that have both. The methods disagree on it if two put it in opposite orders, each by more than any stated margin, and it's otherwise too close to tell if one is within that margin. Signs are counted likewise. A percentage is null where the mean size is within the margin. Agreement between methods doesn't show that they're right.", "quantities": [{"quantity": "the specific resistance at 300 K, in fΩ m²", "methods_and_checks": ["Landauer transmission at zero bias between perfect leads, by plane-wave DFT, with every method on one structure. The value is 1/G − (1/G₁ + 1/G₂)/2, where G₁ and G₂ are the ballistic conductances of the two leads alone. A join with foreign atoms is in the lowest form that was found with the conductors' faces free to rearrange, and not as a process would leave it. Leads of one conductor are aligned or twinned, so their clean join has no ordinary grain boundary and little or no resistance, whereas two conductors' has its own. Its values can differ twofold between nearly tied forms, or between repeats. This method missed its lab check. On sharp joins of 27 pairs of elemental metals, the main method differed from the resistances measured in cold, mostly sputtered multilayers by a factor of 1.8 on average, with 16 too high, and several off by over threefold. A magnet counted by a quarter of the sum of its two spins' resistances. Without the 4 pairs that mix most in those samples the mean factor was 1.6. Where two pairs' measurements differ by over 75%, it ordered them rightly 83% of the time. Through a layer of h-BN it was many orders of magnitude under the one measurement, whose transferred sheet may not have been in clean contact. We found no usable measurement for a conducting liner, a residue or a compound's join."], "members": [{"member": "Mo(110)", "note": "It has 7.5 per nm². 9:6 cells of Mo:NiAl, with their closest rows 16° apart and strains of up to 2.5%. From the bottom up, the repeat's layers of atoms around the N are 9 Mo / 9 Mo / 4 N / 9 Mo + 1 N / 6 Al + 6 Ni, with 2.2, 1.2, 1.2 and 2.3 Å between their mean heights. The plane there that the fewest bonds between the leads' atoms cross has 56% as many as in the lower crystal, counting a bond as fading from 2.79 to 3.12 Å. Other forms, in r²SCAN: 1.36 (0.01 J/m² higher) and 1.56 (0.01 J/m² higher).", "r²SCAN": 1.56, "PBEsol": 1.49, "LAK": 1.63}, {"member": "NiAl(110)", "note": "It has 6.9 per nm². From the bottom up, the repeat's layers of atoms around the N are 5 Al + 5 Ni / 5 Ni + 4 Al / 2 N / 5 Al + 4 Ni + 2 N / 5 Al + 5 Ni / 5 Al + 5 Ni, with 2.0, 1.1, 1.0, 2.1 and 2.0 Å between their mean heights. The plane there that the fewest bonds between the leads' atoms cross has 75% as many as in the lower crystal, counting a bond as fading from 2.55 to 2.85 Å. Other forms, in r²SCAN: 1.51 (0.04 J/m² higher) and 1.39 (0.04 J/m² higher).", "r²SCAN": 1.23, "PBEsol": 1.2, "LAK": 1.28}, {"member": "Ru(0001)", "note": "It has 7.3 per nm². 13:7 cells of Ru:NiAl, with their closest rows 0° apart and strains of up to 1.1%. From the bottom up, the repeat's layers of atoms around the N are 13 Ru / 13 Ru / 6 Al + 6 Ni + 3 N (over 1.1 Å) / 3 N / 7 Al + 7 Ni / 7 Al + 7 Ni, with 2.1, 2.0, 1.2, 1.1 and 2.0 Å between their mean heights. The plane there that the fewest bonds between the leads' atoms cross has 74% as many as in the lower crystal, counting a bond as fading from 2.72 to 3.03 Å. Other forms, in r²SCAN: 1.49 (0.01 J/m² higher) and 1.56 (0.02 J/m² higher).", "r²SCAN": 1.54, "PBEsol": 1.51, "LAK": 1.57}], "agreement": {"margin": 0.02, "all methods": {"on_each_member's_sign": {"agree": 3, "disagree": 0}, "on_each_pair's_order": {"agree": 2, "disagree": 0, "too_close_to_tell": 1}}, "PBEsol against r²SCAN": {"on_each_member's_sign": {"agree": 3, "disagree": 0}, "on_each_pair's_order": {"agree": 2, "disagree": 0, "too_close_to_tell": 1}, "mean_difference": -0.0433, "mean_absolute_difference_as_percent_of_the_mean_size": 3.0, "mean_absolute_difference_in_changes_between_members_as_percent_of_their_mean_size": 12.1}, "LAK against r²SCAN": {"on_each_member's_sign": {"agree": 3, "disagree": 0}, "on_each_pair's_order": {"agree": 2, "disagree": 0, "too_close_to_tell": 1}, "mean_difference": 0.05, "mean_absolute_difference_as_percent_of_the_mean_size": 3.5, "mean_absolute_difference_in_changes_between_members_as_percent_of_their_mean_size": 12.1}}}, {"quantity": "the least work of separation that was found, with the foreign atoms free to take either face, in J/m²", "methods_and_checks": ["Plane-wave DFT, at 0 K, with the other methods as single points. A join with foreign atoms is in the lowest form that was found with the conductors' faces free to rearrange, and not as a process would leave it. Leads of one conductor are aligned or twinned, so their clean join has no ordinary grain boundary and little or no resistance, whereas two conductors' has its own. Its values can differ twofold between nearly tied forms, or between repeats. The work of separation is the least that was found for a cut at the join, with the foreign atoms free to take any place on either face, so a fast crack may need more. The leads' atoms only relax after each such move, though that can rebuild a face. None comes from or goes to the bulk on parting, so the faces keep any vacancies of the join. Works of adhesion missed our lab check, on 12 similar pairs, nearly all with Cu. Clean cells at 0 K differed from the measurements, most of which were made hot, by 99% of their size on average (10 too high)."], "members": [{"member": "Mo(110)", "note": "It has 7.5 per nm². 9:6 cells of Mo:NiAl, with their closest rows 16° apart and strains of up to 2.5%. From the bottom up, the repeat's layers of atoms around the N are 9 Mo / 9 Mo / 4 N / 9 Mo + 1 N / 6 Al + 6 Ni, with 2.2, 1.2, 1.2 and 2.3 Å between their mean heights. The plane there that the fewest bonds between the leads' atoms cross has 56% as many as in the lower crystal, counting a bond as fading from 2.79 to 3.12 Å. On parting, 1 Mo of the leads moved by over 1 Å (up to 1.0), and the work includes whatever that rebuilding gains.", "r²SCAN": 2.28, "PBEsol": 2.64, "RPBE": 1.67}, {"member": "NiAl(110)", "note": "It has 6.9 per nm². From the bottom up, the repeat's layers of atoms around the N are 5 Al + 5 Ni / 5 Ni + 4 Al / 2 N / 5 Al + 4 Ni + 2 N / 5 Al + 5 Ni / 5 Al + 5 Ni, with 2.0, 1.1, 1.0, 2.1 and 2.0 Å between their mean heights. The plane there that the fewest bonds between the leads' atoms cross has 75% as many as in the lower crystal, counting a bond as fading from 2.55 to 2.85 Å.", "r²SCAN": 2.74, "PBEsol": 2.85, "RPBE": 2.1}, {"member": "Ru(0001)", "note": "It has 7.3 per nm². 13:7 cells of Ru:NiAl, with their closest rows 0° apart and strains of up to 1.1%. From the bottom up, the repeat's layers of atoms around the N are 13 Ru / 13 Ru / 6 Al + 6 Ni + 3 N (over 1.1 Å) / 3 N / 7 Al + 7 Ni / 7 Al + 7 Ni, with 2.1, 2.0, 1.2, 1.1 and 2.0 Å between their mean heights. The plane there that the fewest bonds between the leads' atoms cross has 74% as many as in the lower crystal, counting a bond as fading from 2.72 to 3.03 Å. On parting, 3 Al + 2 Ni of the leads moved by over 1 Å (up to 1.3), and the work includes whatever that rebuilding gains.", "r²SCAN": 2.58, "PBEsol": 2.82, "RPBE": 2.0}], "agreement": {"margin": 0.05, "all methods": {"on_each_member's_sign": {"agree": 3, "disagree": 0}, "on_each_pair's_order": {"agree": 2, "disagree": 0, "too_close_to_tell": 1}}, "PBEsol against r²SCAN": {"on_each_member's_sign": {"agree": 3, "disagree": 0}, "on_each_pair's_order": {"agree": 2, "disagree": 0, "too_close_to_tell": 1}, "mean_difference": 0.237, "mean_absolute_difference_as_percent_of_the_mean_size": 9.3, "mean_absolute_difference_in_changes_between_members_as_percent_of_their_mean_size": 54.3}, "RPBE against r²SCAN": {"on_each_member's_sign": {"agree": 3, "disagree": 0}, "on_each_pair's_order": {"agree": 3, "disagree": 0}, "mean_difference": -0.61, "mean_absolute_difference_as_percent_of_the_mean_size": 24.1, "mean_absolute_difference_in_changes_between_members_as_percent_of_their_mean_size": 13.0}}}]}